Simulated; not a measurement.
{"series": "Guests as interstitials at the coincidence interface of C54 TiSi2(001) with hcp Co(0001)", "what_changes": "the guest", "about": "These values are gathered from the members' own records, and the series may have further members that aren't given here. A pair of members is compared in the methods that have both. The methods disagree on it if two put it in opposite orders, each by more than any stated margin, and it's otherwise too close to tell if one is within that margin. Signs are counted likewise. A percentage is null where the mean size is within the margin. Agreement between methods doesn't show that they're right.", "quantities": [{"quantity": "segregation energy, in eV: the guest's lowest form at the interface less its lowest in the bulk, so negative where it's bound", "methods_and_checks": ["A guest is kept to its named sort of site, in the bulk too, though it may prefer another. In our tests on 6 cases at interfaces, twice the area moved the lowest segregation energy by 0.04 eV on average (8% of the mean size, and at most 0.11 eV), and the change in the work of separation by 0.07 eV on average (8% of the mean size, and at most 0.18 eV). Harder searches on other potentials found a form over 0.05 eV lower, in the bulk or at the interface, in none of 20 random cases, and on the faces in 4 of 20. None of those tests had a compound wire or SiO2. An added guest in a conducting compound has many forms. Too few measurements could be compared to pass or fail our segregation energies at interfaces. Against the only one, a loosely measured enthalpy at Al's interface with Al₂O₃, r²SCAN bound the guest too weakly, by 57% of the measured size."], "members": [{"member": "H as an interstitial"}, {"member": "B as an interstitial"}, {"member": "C as an interstitial"}, {"member": "N as an interstitial"}, {"member": "O as an interstitial"}, {"member": "F as an interstitial"}]}, {"quantity": "change in the ideal work of separation, in eV for each guest, when the interface is parted into two free faces, with the guest on the face of the wire", "methods_and_checks": ["A guest is kept to its named sort of site, in the bulk too, though it may prefer another. In our tests on 6 cases at interfaces, twice the area moved the lowest segregation energy by 0.04 eV on average (8% of the mean size, and at most 0.11 eV), and the change in the work of separation by 0.07 eV on average (8% of the mean size, and at most 0.18 eV). Harder searches on other potentials found a form over 0.05 eV lower, in the bulk or at the interface, in none of 20 random cases, and on the faces in 4 of 20. None of those tests had a compound wire or SiO2. An added guest in a conducting compound has many forms. This sort missed its lab check, of the sign of a guest's effect on adhesion. With the guest in the lowest form that counted on either face, r²SCAN (in some cases r²SCAN+rVV10) had the right sign in 12 of 13 cases where it lowers a measured adhesion, and in 6 of 11 where it raises one (3 of 11 before we found values on oxides' faces unsound, and stopped counting them). With the guest kept on the wire's face those were 9 of 13 and 9 of 11. Most of the measurements are loose, and a bare face can be far more reactive than a real one."], "members": [{"member": "H as an interstitial"}, {"member": "B as an interstitial"}, {"member": "C as an interstitial"}, {"member": "N as an interstitial"}, {"member": "O as an interstitial"}, {"member": "F as an interstitial"}]}, {"quantity": "change in the ideal work of separation, in eV for each guest, when the interface is parted into two free faces, with the guest on the face of the other material", "methods_and_checks": ["A guest is kept to its named sort of site, in the bulk too, though it may prefer another. In our tests on 6 cases at interfaces, twice the area moved the lowest segregation energy by 0.04 eV on average (8% of the mean size, and at most 0.11 eV), and the change in the work of separation by 0.07 eV on average (8% of the mean size, and at most 0.18 eV). Harder searches on other potentials found a form over 0.05 eV lower, in the bulk or at the interface, in none of 20 random cases, and on the faces in 4 of 20. None of those tests had a compound wire or SiO2. An added guest in a conducting compound has many forms. This sort missed its lab check, of the sign of a guest's effect on adhesion. With the guest in the lowest form that counted on either face, r²SCAN (in some cases r²SCAN+rVV10) had the right sign in 12 of 13 cases where it lowers a measured adhesion, and in 6 of 11 where it raises one (3 of 11 before we found values on oxides' faces unsound, and stopped counting them). With the guest kept on the wire's face those were 9 of 13 and 9 of 11. Most of the measurements are loose, and a bare face can be far more reactive than a real one."], "members": [{"member": "H as an interstitial"}, {"member": "B as an interstitial"}, {"member": "C as an interstitial"}, {"member": "N as an interstitial"}, {"member": "O as an interstitial"}, {"member": "F as an interstitial"}]}]}